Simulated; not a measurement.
{"formula": "Ba2Mg2Al15", "space_group": "R-3m", "property": "Bader charges", "method": {"name": "r²SCAN, with Bader's analysis of the density", "program": "our DFT code", "known_error": "In our tests on over 100 crystals, our DFT code's and VASP's mean charges of an element differed by 0.01 e in the median, and by about 0.3 e at most, in perchlorates, where our DFT code's match a calculation with all the electrons."}, "notes": ["Sites are numbered by element in the order of the structure's list, and are given only where an element's atoms differ by 0.05 e or more.", "A Bader charge is not an oxidation state: in a salt it's usually smaller, and in an alloy it also counts how the atoms share the space.", "Our own script averages the atoms' charges, and gives any maximum of the density on a bond between two like atoms of a non-metal or metalloid to those atoms.", "Electrons between the atoms, as in an electride, count as an atom's unless the density has a maximum there."], "values": {"mean_charges_e": {"Ba": 1.08, "Mg": 1.52, "Al": -0.34}, "charges_of_unlike_sites_e": {"Al1": -0.49, "Al2": -0.34, "Al3": -0.28}, "mean_basin_volumes_Å3": {"Ba": 25.8, "Mg": 6.5, "Al": 21.1}, "electrons_outside_the_atoms_per_formula_unit": 0.04}, "structure": {"cell": {"a": 9.65, "c": 14.173}, "sites": [["Ba", "6c", 0, 0, 0.344], ["Mg", "6c", 0, 0, 0.1016], ["Al", "9d", 0.5, 0, 0.5], ["Al", "18f", 0.2851, 0, 0], ["Al", "18h", 0.1661, 0.8339, 0.4874]], "relaxed_in": "r²SCAN", "starting_structure": "a calculated one from the Alexandria database"}, "ground_state": {"method": "r²SCAN", "program": "our DFT code", "energy_above_hull_meV_per_atom": 29, "magnetic_order": "none"}, "notes_on_the_results": {"notes": ["The density has maxima away from the nuclei, whose 0.04 electrons per formula unit belong to no atom."]}, "run_times": {"this_property": ["Our DFT code, r²SCAN single point with Bader charges (19 atoms, 256 k-points): 11 s on 16 vCPUs (AMD EPYC)."]}}